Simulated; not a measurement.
{"formula": "LaMg5", "space_group": "P6/mmm", "property": "plasma frequency and Fermi velocity", "method": {"name": "r²SCAN", "program": "The DFT code and BoltzTraP2 26.3.1", "known_error": "In our tests on 28 metals, its plasma frequencies missed the measured ones by 13% in the median and were mostly too high, most of all in the magnets Fe and FeSn, at 1.7 and 2.6 times the measured."}, "notes": ["BoltzTraP2 interpolated the bands from 1729 irreducible k-points. The sums over the Fermi surface are at 300 K, without spin–orbit coupling. The plasma frequency is Drude's, unscreened. All electrons are taken to have one mean free path λ, which isn't calculated. Correlations that make electrons heavier are left out."], "structure": {"cell": {"a": 6.056, "c": 4.962}, "sites": [["La", "1a", 0, 0, 0], ["Mg", "2c", "1/3", "2/3", 0], ["Mg", "3g", 0.5, 0, 0.5]], "relaxed_in": "r²SCAN", "starting_structure": "a calculated one from the Open Quantum Materials Database"}, "values": {"plasma_frequency_eV": 3.5, "rms_fermi_velocity_1e5_m_per_s": 4.87, "resistivity_times_mean_free_path_1e-16_ohm_m2": 20.9, "lowest_plasma_frequency_eV": 3.1, "highest_plasma_frequency_eV": 4.18, "resistivity_times_mean_free_path_along_best_axis_1e-16_ohm_m2": 14.6, "resistivity_times_mean_free_path_along_worst_axis_1e-16_ohm_m2": 26.6}, "ground_state": {"method": "r²SCAN", "program": "dft", "energy_above_hull_meV_per_atom": 35, "magnetic_order": "none"}, "notes_on_the_results": {"notes": ["The plasma frequency is 3.10 eV in the ab plane and 4.18 along c, with a root mean square of 3.50. On their own k-mesh, these sums have 0.52 states per eV and atom at the Fermi level.", "The resistivity times λ is 26.6 × 10⁻¹⁶ Ω m² in the ab plane and 14.6 along c, with a harmonic mean of 20.9.", "The remaining notes are on the crystal's structure and ground state.", "The crystal's relaxation began in space group P-62m with 6 atoms in the primitive cell, and ended within 0.03 Å of the higher symmetry of space group P6/mmm."]}, "run_times": {"this_property": ["r²SCAN single point with band energies, 2 runs (6 atoms, 392 k-points): 7 s (bands at 60 k-points) and 8 s (bands at 112 k-points) on 4 vCPUs (AMD EPYC).", "r²SCAN single point with band energies, 7 runs (6 atoms, 392 k-points): from 6 s (bands at 320 k-points) to 14 s (bands at 1,729 k-points) on 16 vCPUs (Intel Xeon), summing to 67 s.", "BoltzTraP2, band interpolation and Boltzmann transport, 5 runs (6 atoms): from 5 s (5 bands, 270 irreducible k-points) to 25 s (7 bands, 1,729 irreducible k-points) on 4 vCPUs, summing to 50 s.", "Together these used 22 vCPU-minutes."]}}